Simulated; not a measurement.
{"formula": "YCo2RuGa4", "space_group": "R-3m", "property": "magnetic ground state among collinear orders", "method": {"name": "r²SCAN", "program": "dft", "known_error": "On metals of V to Ni other than oxides and halides in our tests, it told rightly whether a magnet has a net moment or is an antiferromagnet in 82 of 96, made strong magnets' net moments 14% too large on average, and gave moments to 13 of 22 that have no magnetic order. Its competing phases and elements may have used any of our builds. Put on one zero, their energies agreed within 0.13 meV per atom in nine of ten, but about one magnetic run in fifty ended in another state."}, "notes": ["The moments are spins alone, and a site's is that within a sphere whose radius is about 0.4 of its atom's shortest bond.", "r²SCAN puts the magnetic metals Cr, Fe and Co too low in energy beside many of their compounds, so one that has been made can seem unstable, most of all where that element is among its competing phases.", "Plain r²SCAN's moments in the antiferromagnetic metals that we tested were about right where the measured ones are large, but 1 to 2 μB too high where those are about 2 μB or less. Plain r²SCAN also gives moments, small or large, to many metals that have no magnetic order."], "caution": "Some of these results are doubtful; see the notes after them.", "structure": {"cell": {"a": 4.06, "c": 26.07}, "sites": [["Y", "3a", 0, 0, 0], ["Co", "6c", 0, 0, 0.236], ["Ru", "3b", 0, 0, 0.5], ["Ga", "6c", 0, 0, 0.1304], ["Ga", "6c", 0, 0, 0.4033]], "relaxed_in": "r²SCAN", "starting_structure": "a calculated one from the Alexandria database"}, "values": {"magnetic_order": "antiferromagnetic", "kind_of_order_is_decided_in_this_method": true, "net_moment_μB_per_formula_unit": 0.0, "site_moments_μB": {"Co": [0.96, -0.96], "Ru": [0.08, -0.08]}, "list_of_orders": [{"order": "the ground state's order (spins opposed in 2/3 of the Co–Co pairs at 4.06 Å, 2/3 at 4.28 Å and 2/3 at 5.57 Å)", "energy_meV_per_magnetic_atom": -17.0}, {"order": "spins opposed in 2/3 of the Co–Co pairs at 4.06 Å, 2/3 at 4.28 Å and 1/3 at 5.57 Å", "energy_meV_per_magnetic_atom": -11.9}, {"order": "spins opposed in 2/3 of the Co–Co pairs at 4.06 Å, 1/3 at 4.28 Å and 2/3 at 5.57 Å", "energy_meV_per_magnetic_atom": -8.3}, {"order": "spins opposed in 2/3 of the Co–Co pairs at 4.06 Å, 1/3 at 4.28 Å and 1/3 at 5.57 Å", "energy_meV_per_magnetic_atom": -5.3}, {"order": "parallel spins (0.5 μB on Co)", "energy_meV_per_magnetic_atom": 0}]}, "ground_state": {"method": "r²SCAN", "program": "dft", "energy_above_hull_meV_per_atom": 114}, "notes_on_the_results": {"notes": ["By their coarse meshes of k-points, the list's energies can be several meV off.", "Spins are opposed in 2/3 of the Co–Co pairs at 4.06 Å and in 2/3 at 4.31 Å. The spins form alternating (110) layers, 2.0 Å apart.", "This is the lowest state found from ten collinear starts. The list's distances and energies, per Co, are from rougher runs with fewer k-points, on the structure relaxed from parallel spins. With the two compared states relaxed and with the full k-points, this state lies 25 meV per Co below parallel spins. The list leaves out further states, from −2.3 up.", "In its magnetic order, a distortion strains the crystal by up to 0.3%, which is averaged out in the structure that is given."]}}